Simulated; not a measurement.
{"formula": "Ba6ZnMn2Cl6F12", "space_group": "P-3", "property": "orbital make-up of the electronic states", "method": {"name": "r²SCAN+U (U = 1.7 eV on Mn), with Löwdin's projections of the states", "program": "our DFT code", "known_error": "In our tests on eleven compounds of Cr to Ni, VASP's U, which acts on other orbitals than our DFT code's, gave the d states 1 to 9 points more of the valence edge, in one made the lowest empty state another band's, and moved the d states' centre up by up to 0.4 eV and the anion's p down by up to 0.6 in the five where those were compared, while another choice of orbitals often changes a share by 10 to 60% of itself."}, "notes": ["Our DFT code projects the states on free atoms' orbitals, made orthogonal by Löwdin's method, and our own script averages over energy, so counts and shares are approximate.", "A shell's centre is the mean energy of the middle 80% of its filled states, over all its element's atoms, and its marks are the means around their 10% and 90% points. Its count includes its share of the bonds, so a formally empty shell has one too.", "What a shell has below the lowest energy that is counted, as in the 2s bands of N, O and F, is left out, so its count can be short.", "In our tests against measurement (in arXiv:1505.05245 and arXiv:2007.11150), r²SCAN put the d states of Zn and Cd 1.6 to 3.2 eV too high.", "Energies are from the valence-band top, and states are counted down to −12 eV, or −17 for Ba 5p and Zn 3d. A shell may have gaps between its marks, so its centre is a mean and needn't be a level. Weight in a distant band can pull a mark far out, and the centre too.", "The U lowers the filled states of the shell that it acts on and raises the empty ones, so these figures depend on its size.", "The shares of the highest filled and the lowest empty state are means over any states that are degenerate with them. Those within 0.3 eV can differ, since a flatter band nearby can outweigh that state.", "The empty d shell of Ba is projected on for the shares, and not for the counts.", "The d shell of Ba is wide enough to take in part of the neighbours' states, so its weight in the filled states can be too high.", "These states are calculated without spin–orbit coupling, which would split Ba 5p.", "The remaining notes are on the crystal's structure and ground state.", "In our tests on five chlorides and bromides, the gap in r²SCAN with a U was up to 1.5 eV too narrow. We have tested no fluoride, whose gap may be several eV too narrow.", "r²SCAN+U can choose the wrong magnetic order, or give one to a crystal that really has none."], "caution": "Some of these results are doubtful; see the notes after them.", "values": {"filled_shells": {"Ba 5p": {"electrons_per_atom": 6.0, "centre_eV": -10.74, "lower_mark_eV": -10.9, "upper_mark_eV": -9.8}, "Zn 3d": {"electrons_per_atom": 10.0, "centre_eV": -5.76, "lower_mark_eV": -5.9, "upper_mark_eV": -5.0}, "Mn 3d": {"electrons_per_atom": 5.1, "centre_eV": -1.47, "lower_mark_eV": -4.3, "upper_mark_eV": -0.1}, "Cl 3p": {"electrons_per_atom": 5.7, "centre_eV": -2.07, "lower_mark_eV": -3.8, "upper_mark_eV": -1.3}, "F 2p": {"electrons_per_atom": 5.8, "centre_eV": -3.43, "lower_mark_eV": -4.4, "upper_mark_eV": -2.5}}, "shares_within_0.3_eV_of_the_valence_band_top_percent": {"Mn 3d": 68, "F 2p": 29, "Ba 5d": 1, "Cl 3p": 1, "the rest": 2}, "shares_within_0.3_eV_of_the_conduction_band_bottom_percent": {"Cl 3p": 15, "Ba 5d": 12, "F 2p": 2, "Mn 3d": 1, "the rest": 71}, "shares_of_the_highest_filled_state_percent": {"Mn 3d": 67, "F 2p": 32, "the rest": 1}, "shares_of_the_lowest_empty_state_percent": {"Cl 3p": 11, "Ba 5d": 8, "F 2p": 1, "the rest": 81}, "other_spins_edge_below_the_valence_band_top_eV": 1.09, "other_spins_edge_above_the_conduction_band_bottom_eV": 0.09, "top_and_bottom_have_opposite_spins": false}, "structure": {"cell": {"a": 10.085, "c": 5.862}, "sites": [["Ba", "6g", 0.0918, 0.4037, 0.2522], ["Zn", "1a", 0, 0, 0], ["Mn", "2d", "1/3", "2/3", 0.7523], ["Cl", "6g", 0.0499, 0.225, 0.7651], ["F", "6g", 0.1604, 0.6398, 0.9873], ["F", "6g", 0.1614, 0.6439, 0.5144]], "relaxed_in": "r²SCAN+U (U = 1.7 eV on Mn)", "starting_structure": "a calculated one from the Materials Project"}, "ground_state": {"method": "r²SCAN+U", "program": "our DFT code", "energy_above_hull_meV_per_atom": 0, "magnetic_order": "ferromagnetic", "kind_of_order_is_decided_in_this_method": false}, "notes_on_the_results": {"notes": ["The highest energy at which Ba 5p holds most of the states is −10.52 eV, and the next band begins 4.60 eV above that.", "The rest of the states lies in shells that aren't named, such as most elements' outer s, or in no orbital, as between the atoms. At the conduction-band bottom it is so large that the named shells are a poor description. Most metals' empty p shells aren't projected on, so their neighbours' counts and shares take in part of that weight.", "The remaining notes are on the crystal's structure and ground state.", "The magnetic order is undecided, since the lowest states are too close to rank with confidence.", "The gap depends on the order: in r²SCAN+U and on the same k-points, another state, with opposed spins and no net moment, has a gap that is 0.08 eV wider."]}, "run_times": {"this_property": ["Our DFT code, r²SCAN+U single point with density of states, 2 runs (27 atoms, 45 k-points, 490-point k-mesh for the density of states, spin-polarised): 3.2 to 3.3 min each on 16 vCPUs (Intel Xeon).", "Of these, the runs added for the analysis of the shells (methods run: r²SCAN+U) used 51 vCPU-minutes.", "Of these, the runs added for the analysis of the band edges (methods run: r²SCAN+U) used 52 vCPU-minutes.", "A calculation may also rest on runs that weren't added for it."]}}